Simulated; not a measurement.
{"step": "Si(CH3)(OC(CH3)(CHC(CH3)(O)))* → acac* + SiCH3*", "abbreviations": {"acac": "acetylacetonate, C5H7O2"}, "face": "Mo(110)", "about": "Part of a network of reactions for the thermal atomic layer deposition of Mo on itself. The slab was cut from the crystal at rev-vdW-DF2's lattice (a = 3.149 Å), and is 6.7 Å thick, with its lowest 50% of atoms held. In rev-vdW-DF2's tests of this slab with Cl, CO and an adatom, a finer k-mesh than the energies' moved an energy of adsorption by up to 0.03 eV (1.5%), a wider cell (where the site was the same) by 0.02 eV (0.8%), and more held layers by 0.02 eV (0.9%), where the percentages are of those energies' mean size. ", "method": "Plane-wave PAW DFT in our DFT code. rev-vdW-DF2 made the structures and vibrations, from starts that learned potentials proposed, and r²SCAN+rVV10, optB88-vdW and RPBE are single points on those structures. optB88-vdW is close kin to rev-vdW-DF2, so their agreement shows little, and RPBE has no dispersion, so it binds large fragments too weakly. A star marks what is adsorbed. Each fragment is alone in its cell on a clean face, where a film that grows is crowded and rough. Energies are electronic, with no zero-point energy unless they say so. The slab is Mo64, with its lowest 32 atoms held, in a cell of 1.12 nm² by 25 Å, with a dipole correction. Its k-mesh is 2×2 shifted for structures and 3×3 for energies, which are extrapolated from a Gaussian smearing of 0.2 eV. Each energy had a search for lower electronic states. rev-vdW-DF2's also tested for a magnet, and the other methods have spin only where it found one. Wavenumbers are with the slab held still, so by the reduced mass the stretch of a bond to one of its atoms is too low, by up to about half where that atom is much the lighter. Reactants and products are each at their lowest found, and apart, from runs that aren't among those timed here. Atoms count as bonded within 1.22 times the sum of their covalent radii plus 0.1 Å, and hollows of different stacking aren't told apart.", "search": "The learned potential PET-MAD began 18 scans and 40 guesses with the bonds half made, and refined the lowest, which it also tried at 24 other places. Another learned potential climbed from 32 copies of the lowest tops. DFT tried 3 of the lowest paths, and a lower one may exist. Moves between sites and conformers are taken to be faster than the step. One calculator jumped between all these structures, which is the likely cause of any warning on its trajectory's energy.", "known_errors": ["Against 15 barriers of small molecules on Ru, Rh, Ir and NiAl, derived from measurements (three are those of functionals that match molecular beams, one of them RPBE), the mean absolute error was 0.41 eV (46% of the mean size) in rev-vdW-DF2, 0.50 (55%) in r²SCAN+rVV10, 0.35 (39%) in optB88-vdW and 0.16 (18%) in RPBE. On average rev-vdW-DF2 put the 7 from the gas 0.56 eV (77%) too low, the 5 splittings on the surface 0.29 eV (31%) too low and the 3 recombinations 0.28 eV (22%) too high. In rev-vdW-DF2, 29 differences between them of over 0.2 eV (0.87 on average) were 58% off, and 86% had the right sign. So rev-vdW-DF2 missed our pass mark (0.2 eV and 25%, with differences under 50% off and 85% right in sign). RPBE met it. Trends between faces are barely tested. No measured case had a halogen, a precursor or a large ligand, or was on Mo or a silicide.", "A random 162 steps were searched again on PET-MAD alone, about three times as hard and from another seed. In rev-vdW-DF2 its top was over 0.1 eV lower (about 14% of a typical barrier) in 24, and that much higher in 11. Only 10 of the lower ones were converged saddles that lead to the products, and those were at most 0.5 eV lower.", "As a test of the program alone, VASP made r²SCAN+rVV10 single points on the same structures for 1099 steps of smaller fragments without spin. Its barriers differed from our DFT code's by a mean 0.004 eV (0.6% of their mean size), and by at most 0.03."], "outcome": "The top is a saddle that was converged on DFT's forces, with a negative curvature along its mode. DFT relaxations from its two sides gave the structures before and after it. Those could stop at 0.05 eV/Å, so either may be a shelf and no true minimum.", "top_above_the_reactants_eV": {"rev-vdW-DF2": 0.03, "r²SCAN+rVV10": 0.06, "optB88-vdW": 0.02, "RPBE": 0.01, "range": "0.05 eV, of values near zero (0.04 eV without RPBE)"}, "reaction_energy_eV": {"rev-vdW-DF2": -0.76, "r²SCAN+rVV10": -0.83, "optB88-vdW": -0.76, "RPBE": -0.95, "range": "0.19 eV, 23% of their mean size (0.07 eV without RPBE)", "signs": "agree"}, "rates": {"about": "By transition-state theory, at kT/h over the highest in free energy of the top and the two sides, with no tunnelling, diffusion or count of equivalent paths. Where two fragments meet, a constant is per site, and is to be multiplied by both coverages. The adsorbate's atoms vibrate harmonically on a rigid slab, with imaginary modes and those under 50 cm⁻¹ raised to that, which understates the entropy of what is loosely bound.", "°C": [200, 300, 400], "forward": {"rev-vdW-DF2_zero_point_change_to_the_top_eV": -0.01, "rev-vdW-DF2_prefactor_over_the_top_at_300_°C_per_s": "6.3e+12", "log10_rate_constant_per_s": {"rev-vdW-DF2": [12.6, 12.6, 12.7], "r²SCAN+rVV10": [12.3, 12.4, 12.5], "optB88-vdW": [12.6, 12.7, 12.7], "RPBE": [12.8, 12.8, 12.8], "range": [0.5, 0.4, 0.3], "range_without_RPBE": [0.3, 0.3, 0.2]}}, "backward": {"rev-vdW-DF2_zero_point_change_to_the_top_eV": -0.01, "rev-vdW-DF2_prefactor_over_the_top_at_300_°C_per_s": "1.0e+12", "log10_rate_constant_per_s": {"rev-vdW-DF2": [3.7, 5.2, 6.2], "r²SCAN+rVV10": [2.6, 4.3, 5.4], "optB88-vdW": [3.8, 5.2, 6.2], "RPBE": [2.0, 3.7, 5.0], "range": [1.8, 1.5, 1.2], "range_without_RPBE": [1.2, 0.9, 0.8]}}}, "in_rev-vdW-DF2": {"apart": {"Si(CH3)(OC(CH3)(CHC(CH3)(O)))*": "Si to 4 Mo; O to 2 Mo (×2); C to 1 Mo (×2); C to 2 Mo", "acac*": "C to 1 Mo (×2); O to 2 Mo (×2); C to 2 Mo", "SiCH3*": "Si to 4 Mo"}, "along_the_path": {"before": {"eV_against_the_top_on_the_structures_mesh": -0.03, "parting_Si5–O6_Å": 1.9, "bonded": "Si to 4 Mo; O to 2 Mo (×2); C to 1 Mo (×2); C to 2 Mo"}, "top": {"eV_against_the_top_on_the_structures_mesh": 0.0, "parting_Si5–O6_Å": 2.21, "bonded": "Si to 3 Mo; O to 2 Mo (×2); C to 1 Mo (×2); C to 2 Mo"}, "after": {"eV_against_the_top_on_the_structures_mesh": -0.86, "parting_Si5–O6_Å": 4.33, "bonded": "Si to 4 Mo; O to 2 Mo (×2); C to 1 Mo (×2); C to 2 Mo"}}, "at_the_top": {"bonds_to_the_slab_Å": {"Si5–Mo(s)": [2.43, 2.55, 2.77], "O6–Mo(s)": [2.14, 2.2], "C7–Mo(s)": [2.23], "C12–Mo(s)": [2.44, 2.56], "C14–Mo(s)": [2.22], "O19–Mo(s)": [2.11, 2.19]}, "own_bonds_Å": {"C1–Si5": 1.88, "Si5–O6": 2.21, "O6–C7": 1.44, "C7–C8": 1.51, "C7–C12": 1.47, "C12–C14": 1.46, "C14–C15": 1.51, "C14–O19": 1.41}, "bader_charge_e": -1.68, "bader_charges_e": {"C1": -0.71, "Si5": 0.74, "O6": -1.13, "C7": 0.22, "C8": 0.03, "C12": -0.23, "C14": 0.3, "C15": 0.04, "O19": -1.08}, "work_function_eV": {"clean": 4.84, "with_it": 4.0}, "d_band_centre_of_the_bonded_atoms_when_clean_eV": -0.21, "largest_move_of_a_slab_atom_Å": 0.18, "wavenumbers_cm-1": "96i 77 92 101 132 139 141 156 192 197 224 237 253 260 273 290 356 379 405 451 505 543 629 689 725 729 750 769 845 896 974 999 1013 1037 1106 1166 1205 1207 1343 1347 1355 1392 1394 1401 1417 1426 1428 2886 2897 2937 2940 2967 3011 3020 3024 3031 3038", "structure_Å": "C1 0.00 0.00 3.82; H2 -1.01 -0.21 4.21; H3 0.32 0.98 4.20; H4 0.69 -0.78 4.20; Si5 -0.07 -0.03 1.94; O6 2.13 0.12 1.73; C7 3.40 0.69 2.10; C8 3.28 1.66 3.24; H9 2.53 2.43 3.02; H10 3.00 1.14 4.18; H11 4.24 2.17 3.40; C12 4.50 -0.30 2.16; H13 5.36 0.07 2.73; C14 4.48 -1.76 2.10; C15 5.23 -2.54 3.16; H16 6.21 -2.08 3.35; H17 4.65 -2.56 4.10; H18 5.39 -3.58 2.83; O19 3.29 -2.39 1.69; Mo(s) -0.32 -1.44 -0.02; Mo(s) -1.18 1.29 0.07; Mo(s) 1.48 1.24 0.03; Mo(s) 2.31 -1.38 0.13; Mo(s) 4.27 1.22 0.11; Mo(s) 5.30 -1.31 0.09; Mo(s) 3.38 -3.88 0.09"}}, "run_times": ["a search for a fragment's poses with the learned potential PET-MAD (83 atoms): 494 s on 16 vCPUs (AMD EPYC).", "a search for a step's saddles with the learned potential PET-MAD (83 atoms): 1,010 s on 16 vCPUs (AMD EPYC).", "rev-vdW-DF2 search for a saddle and its ends in our DFT code, with the learned potential PET-MAD choosing the steps (83 atoms): 960 s on 16 vCPUs (Intel Xeon).", "rev-vdW-DF2 relaxation of a slab in our DFT code (64 atoms): 29 s on 16 vCPUs (AMD EPYC).", "rev-vdW-DF2 single point on a slab in our DFT code, with a search for lower electronic states, 3 runs (64 to 83 atoms): 20 to 983 s each on 16 vCPUs (AMD EPYC, Intel Xeon).", "r²SCAN+rVV10 single point on a slab in our DFT code, with a search for lower electronic states, 2 runs (64 to 83 atoms): 150 to 166 s each on 16 vCPUs (AMD EPYC).", "optB88-vdW single point on a slab in our DFT code, with a search for lower electronic states, 2 runs (64 to 83 atoms): 41 to 77 s each on 16 vCPUs (AMD EPYC).", "RPBE single point on a slab in our DFT code, with a search for lower electronic states, 2 runs (64 to 83 atoms): 45 to 55 s each on 16 vCPUs (AMD EPYC).", "searches for saddles and their ends with a learned potential, and not DFT (83 atoms): 21 s on one shared H100.", "rev-vdW-DF2 force constants of an adsorbate by finite differences in our DFT code, 4 runs (83 atoms): 390 to 675 s each on 16 vCPUs (AMD EPYC)."]}